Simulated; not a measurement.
{"title": "Diffusion of Au through θ-TaN, by N vacancies", "series": ["Au in conducting nitrides, on a non-metal's site", "Guests in θ-TaN, on the N site"], "method": "Plane-wave PAW DFT in our DFT code, in a neutral periodic cell of the ideal crystal, of fixed size, at 0 K, with no zero-point energy or spin–orbit coupling. The learned potential PET-OMat-S 1.0 proposed starting structures, and gives none of the values. r²SCAN relaxed them with quicker settings: a 2×2×2 k-mesh, a smearing of 0.2 eV, coarser grids, larger cores for a host's late metals, and plane waves that fade out around 390 eV. r²SCAN's energies are single points at those structures, on a 6×6×6 mesh (interpolated from a coarser one) with that cutoff at 510 eV and a search for lower electronic and magnetic states, and are extrapolated from a smearing of 0.1 eV to none. PBEsol, RPBE and optB86b-vdW gave single points on the coarse mesh, with spin only where r²SCAN has moments and with those structures stretched to each one's own lattice, and take r²SCAN's correction for the mesh. Tantalum has 13 valence electrons.", "search": "The potential found 7 forms and tried 42 paths between them. r²SCAN then made 8 relaxations, screened the saddles that could matter by single points, and made 7 climbing-image elastic bands, from bent starts. No saddle's vibrations were calculated. The search allows one vacancy, within 5.2 Å of the guest, and at most one host atom on a wrong site, so it leaves out clusters of vacancies. This is diffusion through the perfect lattice, while in a real film grain boundaries are often much faster.", "definitions": "The migration barrier is the highest saddle of the lowest path found on which the guest can travel without end, over the defect's lowest form. The pair has to travel as a whole, so the vacancy must also get round the guest, or leave it and come back. A binding energy is positive where the two attract. The activation energies are the highest saddle over the lone guest on its site, with and without the cost of making the vacancy, and hold at low temperature while few guests are paired. But where a vacancy costs less than the binding energy, most guests on these sites are paired in equilibrium, so the one with equilibrium vacancies counts from the pair, and equals the migration barrier. Clusters aren't allowed for. A guest that prefers another sort of site has to pay that difference too. A removed host atom goes to a reservoir at either of two limits. Each is where the host meets that pure element (body-centred cubic Ta; N₂ gas) or, if that comes first, where the other element's vacancies cost nothing. Each method has its own limits, which are named as in r²SCAN. These are outer bounds, which ignore antisites, the host's other compounds and any that the guest would form. A relaxation volume is by how much the defect would swell the crystal at a fixed shape (which the bulk modulus also assumes), and directions are on the conventional cell's three axes.", "known_errors": "Against measurements, the main method's activation energies with equilibrium vacancies, taken at a pure element's chemical potential or midway between the two and not at these records' narrower limits, were 51% off on average (2.25 eV, and at worst 101% too high, for Mo in MoSi₂) for 10 cases in TiC, ZrC, NbC, NiAl, MoSi₂, TiSi₂, CoSi₂ and TiN, and 9 were too high. That misses our mark for the values. The other functionals erred alike. The cell's size and the search's limits explain a part. The rest, which wasn't tested, is probably that real samples are off stoichiometry, and diffuse by clusters of defects or along boundaries. So diffusion in a real film may be many decades faster. The barrier wasn't checked apart from the other terms. In tests, a final mesh 1.6 times as dense moved 9 barriers by 0.01 eV on average (0.4% of their size, and 0.03 eV at most), and 21 vacancies' formation energies by 0.03 eV on average (1.4% of their size, and 0.13 eV at most). Cells of twice the size moved 14 barriers by 0.09 eV on average (3.0% of their size, and 0.39 eV at most), and 12 vacancies' formation energies by 0.07 eV on average (2.3% of their size, and 0.29 eV at most). VASP in our DFT code's place moved 7 barriers by 0.01 eV on average (0.3% of their size, and 0.02 eV at most), and 4 vacancies' formation energies by 0.01 eV on average (0.3% of their size, and 0.02 eV at most). The search can miss a lower path or form. Of 53 routes that a test searched again, twice as hard and with other potentials, 4 ended with a saddle or a resting form over 0.1 eV lower, and 2 with one that much higher, by up to 23% of the barrier. Binding energies are less sure in proportion. The denser mesh moved 7 of them by 0.03 eV on average (9% of their size, and 0.06 eV at most), and the larger cells moved 10 by 0.04 eV (10%, and 0.14 eV at most).", "doubts": ["Some of these results are doubtful; see the notes after them."], "host": {"name": "θ-TaN", "structure": "WC type", "space_group": "P-6m2 (187)", "r²SCAN lattice constants, Å": [2.936, 2.936, 2.885], "r²SCAN bulk modulus, GPa": 357, "supercell": "128 sites, at least 11.54 Å from their images", "formation energy, eV per atom": {"r²SCAN": -1.33, "PBEsol": -1.33, "RPBE": -0.94, "optB86b-vdW": -1.33}, "r²SCAN mean Bader charges, e": {"Ta": 1.66, "N": -1.66}, "r²SCAN chemical potentials, in eV from the pure elements'": {"Ta-rich": {"Ta": 0.0, "N": -2.65}, "N-rich": {"Ta": -2.65, "N": 0.0}}}, "values": {"migration barrier, eV": {"r²SCAN": 4.43, "PBEsol": 3.98, "RPBE": 3.95, "optB86b-vdW": 4.07}, "vacancy's formation energy, eV": {"against pure N": {"r²SCAN": 5.17, "PBEsol": 5.04, "RPBE": 4.18, "optB86b-vdW": 5.05}, "Ta-rich": {"r²SCAN": 2.52, "PBEsol": 2.37, "RPBE": 2.29, "optB86b-vdW": 2.38}, "N-rich": {"r²SCAN": 5.17, "PBEsol": 5.04, "RPBE": 4.18, "optB86b-vdW": 5.05}}, "activation energy with equilibrium vacancies, eV": {"Ta-rich": {"r²SCAN": 5.75, "PBEsol": 5.25, "RPBE": 5.13, "optB86b-vdW": 5.31}, "N-rich": {"r²SCAN": 8.4, "PBEsol": 7.92, "RPBE": 7.02, "optB86b-vdW": 7.98}}, "binding energy of the lowest pair, eV": {"r²SCAN": 1.2, "PBEsol": 1.11, "RPBE": 1.11, "optB86b-vdW": 1.14}, "activation energy at a fixed concentration of vacancies, eV": {"r²SCAN": 3.23, "PBEsol": 2.87, "RPBE": 2.84, "optB86b-vdW": 2.93}, "r²SCAN binding energy of a pair 5.09 Å apart, partly with the quicker settings, eV": 0.26, "the path's highest hop that moves the guest": {"in which": "the guest moves 2.3 Å", "its top over the lowest pair, eV": {"r²SCAN": 1.55, "PBEsol": 1.59, "RPBE": 1.48, "optB86b-vdW": 1.61}}, "directions": "That barrier is for travel within the (0 0 1) plane or any equivalent. A vacancy that goes further than 5.2 Å from the guest wasn't tried, and might open more directions at that barrier.", "migration barrier in all three dimensions (an upper bound), eV": {"r²SCAN": 4.61, "PBEsol": 4.55, "RPBE": 4.11, "optB86b-vdW": 4.49}, "agreement": "r²SCAN, PBEsol, RPBE and optB86b-vdW put the migration barrier from 3.95 to 4.43 eV, a spread of 11% of r²SCAN's value."}, "rates": {"about": "Each is log₁₀ of a rate in s⁻¹, as ν exp(−E/kT) with that functional's energy. ν is 12 THz, the frequency in a sine-shaped well of the limiting hop's r²SCAN height, length and mass. That leaves out the entropy and the number of equivalent hops, which can add two or more decades, and an error of 0.1 eV is 0.75 decades at 400 °C.", "one pair's passages over the highest saddle": {"100 °C": {"r²SCAN": -46.8, "PBEsol": -40.7, "RPBE": -40.3, "optB86b-vdW": -41.8}, "400 °C": {"r²SCAN": -20.1, "PBEsol": -16.7, "RPBE": -16.5, "optB86b-vdW": -17.4}, "800 °C": {"r²SCAN": -7.7, "PBEsol": -5.6, "RPBE": -5.5, "optB86b-vdW": -6.0}}}, "the lowest form, in r²SCAN": {"form": "The guest is on a site of N, 0.48 Å from its centre. Empty or shared sites: Ta (1.7 Å from the guest), N (3.7 Å from the guest). An atom of Ta (2.5 Å from the guest) lies off the sites, 2.16 Å from an atom of N.", "guest's nearest atoms' distances, Å": {"Ta": [2.4, 2.43, 2.43, 2.48, 2.62, 2.65], "N": [2.75, 2.77, 2.81, 2.97, 3.06]}, "guest's Bader charge, e": -1.1, "guest's Bader volume, Å³": 17.4, "guest's moment, μB": 0.0, "relaxation volume, Å³": 17.8, "atoms around the guest (x y z from it, Å)": "Ta -1.56 1.34 -1.23; Ta 0.04 -1.54 1.87; Ta 1.64 1.31 -1.23; Ta 0.45 -1.79 -1.66; Ta -1.47 1.20 1.80; Ta 1.54 1.19 1.79; N 0.04 0.42 -2.72; N -1.47 -2.31 0.44; N 1.56 -2.31 0.37; N -2.93 0.37 0.34; N 3.02 0.38 0.34; N 0.04 0.33 3.22; N -1.45 2.90 0.32; N 1.54 2.89 0.30; Ta -2.83 -1.35 -1.10; Ta 3.05 -1.32 -1.07"}, "the highest saddle, in r²SCAN": {"on a hop in which": "an atom of N moves 3.18 Å", "that atom's nearest atoms' distances, Å": {"Ta": [2.03, 2.1, 2.19, 2.34, 2.57], "Au": [2.1]}, "guest's nearest atoms' distances, Å": {"N": [2.1], "Ta": [2.36, 2.39, 2.45, 2.46, 2.49, 2.5]}, "guest's Bader charge, e": -0.97, "guest's Bader volume, Å³": 15.7, "guest's moment, μB": 0.0, "relaxation volume, Å³": 21.1, "atoms around the guest (x y z from it, Å)": "N 1.96 -0.74 0.09; Ta -1.54 0.99 1.50; Ta -1.53 0.97 -1.57; Ta 0.16 -1.95 1.46; Ta 0.08 -1.88 -1.58; Ta 1.72 0.94 -1.53; Ta 1.79 0.96 1.45; N 0.13 0.02 2.91; N -2.93 0.06 -0.04; N -1.39 -2.60 -0.05; N 0.10 0.02 -2.98; N -1.45 2.63 -0.03; N 1.61 2.60 -0.03"}, "path": {"about": "Energies here are r²SCAN's with the quicker settings, over form A, which is the lowest with the final ones. These hops can be repeated without end, and each round advances the guest by 2.54 Å along [1 2 0] on average.", "forms": {"A": {"energy, eV": 0.0, "form": "The guest is on a site of N, 0.48 Å from its centre. Empty or shared sites: Ta (1.7 Å from the guest), N (3.7 Å from the guest). An atom of Ta (2.5 Å from the guest) lies off the sites, 2.16 Å from an atom of N."}, "B": {"energy, eV": 0.14, "form": "The guest is on a site of N, 0.33 Å from its centre. Empty site: N (2.6 Å from the guest)."}}, "hops": [{"from": "B", "to": "B", "in which": "an atom of N moves 3.18 Å", "top, eV": 4.37}, {"from": "B", "to": "B", "in which": "an atom of N moves 2.98 Å", "top, eV": 3.21}, {"from": "B", "to": "B", "in which": "the guest moves 2.3 Å", "top, eV": 1.52}]}, "notes_on_the_results": {"doubts": ["In r²SCAN the guest and a vacancy on the N sites still attract by 0.26 eV when 5.09 Å apart. If that comes from the cell's size, that site's solution, binding and activation energies are off by up to as much.", "The host's atoms are arranged otherwise in the lowest pair than round the lone vacancy. The other methods take r²SCAN's choice for each, which may itself make their binding energies differ."]}, "run_times": ["r²SCAN relaxation of the perfect supercell, in our DFT code (128 atoms): 56 s on 16 vCPUs (AMD EPYC).", "r²SCAN single points at the full cutoff, on the fine mesh with a search for lower electronic states, and on the coarse mesh, in our DFT code, 6 runs (127 to 128 atoms): 532 to 2,542 s each on 16 vCPUs (AMD EPYC, AMD EPYC 9755, Intel Xeon).", "single points in PBEsol, RPBE, optB86b-vdW, in our DFT code, 4 runs (127 to 128 atoms): 117 to 2,339 s each on 8 vCPUs (AMD EPYC).", "relaxations of a reference crystal or molecule in each functional, in our DFT code, 8 runs (1 to 2 atoms): 5 to 23 s each on 8 vCPUs (AMD EPYC, Intel Xeon).", "a search for forms and paths with the learned potential PET-OMat-S 1.0, which only proposes structures (127 atoms): 316 s on 8 vCPUs (Intel Xeon).", "a stretch of the search for the lowest path, which is many r²SCAN relaxations and elastic bands, in our DFT code (127 atoms): 2,475 s on 16 vCPUs (AMD EPYC).", "r²SCAN single points at the full cutoff, on the fine mesh with a search for lower electronic states, and on the coarse mesh, in our DFT code (127 atoms): 907 s on 32 vCPUs (AMD EPYC).", "a search for single sites' forms with the learned potential PET-OMat-S 1.0, which only proposes structures, 2 runs (127 to 128 atoms): 41 to 379 s each on 4 vCPUs (AMD EPYC).", "r²SCAN relaxations of one site, in our DFT code, 2 runs (127 to 128 atoms): 54 to 106 s each on 8 vCPUs (AMD EPYC)."]}